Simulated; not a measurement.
{"formula": "Ti3V3Ir2", "space_group": "Pmm2", "property": "electric field gradients and quadrupole couplings", "method": {"name": "r²SCAN", "program": "dft", "known_error": "These runs use the DFT code's usual PAW data, as the ground state did."}, "notes": ["The gradients are for atoms at rest. Vzz is the tensor's principal value of largest size. A coupling is the size of eQVzz/h, for the isotope's tabulated quadrupole moment Q (Stone, IAEA, INDC(NDS)-0833, 2021). A site's number counts its element's sites in the structure's order.", "Spin–orbit coupling is left out, which can move the gradients at and beside Ir. In our tests it moved some heavy elements' by next to nothing, and Bi's in Bi₂Se₃ by over half.", "The gradients are those of the magnetic state, whose order, uneven filling of the orbitals or slight distortion can give a site a gradient or an asymmetry that the structure's symmetry forbids. Where it makes a site's atoms differ, the largest is given. An NQR line leaves out the hyperfine field of that order, which would split it."], "caution": "Some of these results are doubtful; see the notes after them.", "structure": {"cell": {"a": 4.822, "b": 4.934, "c": 4.868}, "sites": [["Ti", "1a", 0, 0, 0], ["Ti", "2h", 0.5, 0.2514, 0.2517], ["V", "1a", 0, 0, 0.5053], ["V", "2f", 0.2493, 0.5, 0.7531], ["Ir", "1b", 0, 0.5, 0.2552], ["Ir", "1c", 0.5, 0, 0.7485]], "relaxed_in": "r²SCAN", "starting_structure": "a calculated one from the Open Quantum Materials Database"}, "values": {"sites": {"Ti1": {"Vzz_1e21_V_per_m2": 4.27, "asymmetry": 0.29, "isotope": "49Ti", "quadrupole_coupling_size_MHz": 25.5, "highest_NQR_line_MHz": 5.42}, "Ti2": {"Vzz_1e21_V_per_m2": 5.64, "asymmetry": 0.07, "isotope": "49Ti", "quadrupole_coupling_size_MHz": 33.7, "highest_NQR_line_MHz": 7.22}, "V1": {"Vzz_1e21_V_per_m2": 3.04, "asymmetry": 0.69, "isotope": "51V", "quadrupole_coupling_size_MHz": 3.82, "highest_NQR_line_MHz": 0.777}, "V2": {"Vzz_1e21_V_per_m2": -1.36, "asymmetry": 0.99, "isotope": "51V", "quadrupole_coupling_size_MHz": 1.72, "highest_NQR_line_MHz": 0.329}, "Ir1": {"Vzz_1e21_V_per_m2": -5.54, "asymmetry": 0.46, "Vzz_axis": "along c", "isotope": "191Ir", "quadrupole_coupling_size_MHz": 109, "highest_NQR_line_MHz": 56.5}, "Ir2": {"Vzz_1e21_V_per_m2": -5.56, "asymmetry": 0.67, "Vzz_axis": "along a", "isotope": "191Ir", "quadrupole_coupling_size_MHz": 110, "highest_NQR_line_MHz": 58.8}}}, "ground_state": {"method": "r²SCAN", "program": "dft", "energy_above_hull_meV_per_atom": 61, "magnetic_order": "antiferromagnetic", "kind_of_order_is_decided_in_this_method": false}, "notes_on_the_results": {"notes": ["By Löwdin's projections in the DFT code, Ir1's d orbitals hold 7.92 electrons, and dxy + dx²−y² − (dxz + dyz)/2 − dz² is +0.02, with z along the axis of Vzz; Ir2's d orbitals hold 7.92 electrons, and dxy + dx²−y² − (dxz + dyz)/2 − dz² is 0.00, with z along the axis of Vzz. These counts move charge from anions to cations, so they compare only between sites with like neighbours, and to about 0.03 electron. A positive imbalance makes Vzz more positive, but uneven p orbitals, which aren't counted, often outweigh it.", "The gradient at Ir1 and Ir2 is less sure than the known error says.", "At Ti1, Ti2, V1 and V2, a coarser mesh of k-points may change the gradient by up to a quarter, or by 0.04 × 10²¹ V/m² where it is small.", "Where the asymmetry is near 1, Vzz's sign and axis say little.", "The remaining notes are on the crystal's structure and ground state.", "The magnetic order is undecided, since the lowest states are too close to rank with confidence. DFT often gives a metal weak moments that the real one lacks, so this one's may not be real."]}, "run_times": {"this_property": ["r²SCAN single point with electric field gradients (16 atoms, 800 k-points, spin-polarised): 2.8 min on 16 vCPUs (Intel Xeon).", "r²SCAN single point with electric field gradients on a coarser k-mesh as a check (16 atoms, 392 k-points, spin-polarised): 3.0 min on 16 vCPUs (Intel Xeon).", "r²SCAN single point (16 atoms, 392 k-points, spin-polarised): 2.8 min on 16 vCPUs (AMD EPYC).", "Together these used 2.3 vCPU-hours."]}}